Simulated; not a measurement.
{"compound": "Ba(C5Me5)2(thf)2", "formula": "C28H46BaO2", "g_per_mol": 552.0, "ligands_with_charges_guessed_from_their_bond_lengths": {"C5Me5": "Cc1c(C)c(C)[c-](C)c1C, bound by 5 C", "thf": "C1CCOC1, bound by 1 O"}, "crystal": "The start is a measured structure (at 193 K, 2002, doi:10.1021/cm0111130; COD 4000144). As it's used here, it's in C2/c and is made of molecules, with 4 C28H46BaO2 in a primitive cell.", "method": "Plane-wave PAW DFT in VASP 6.6.1, at 520 eV, without spin–orbit coupling. rev-vdW-DF2 relaxed the crystal, with its cell and in its starting symmetry unless a mode at Γ proved clearly unstable, and the free molecule. r²SCAN-D4, r²SCAN+rVV10 and, in all but the dearest crystals, PBE0-D4 are single points on those structures. The compound is taken to stay this crystal and to evaporate whole: melting, other crystal forms, the loss of a ligand and decomposition weren't calculated, so a value doesn't show that it can be sublimed. Each molecule is in a cube that keeps it over 9 Å from its images, with a dipole correction. The crystal's k-mesh is 1×1×1 for its energies, in a primitive cell of 15.0×15.0×15.6 Å, and repeats over at least 10.5 Å for its relaxation. PBE0's exact exchange is cut off at 7 Å in both phases. No larger or smaller molecule was tried in the vapour. Every method shares rev-vdW-DF2's harmonic vibrations. The crystal has no thermal expansion or disorder, which overstates the entropy of sublimation and the pressure. The gas is ideal, with one conformer and any mirror image. Above its melting point the real pressure is the liquid's, which is lower. The vibrations come from finite differences, of 0.007 Å in the gas and 0.007 Å in the crystal, in a cell of 308 atoms at one k-point, with Phonopy and no dipole–dipole correction. Imaginary modes count as real, and none as under 8 cm⁻¹. By our own approximation, each group that can turn has a weak further spring, so that its entropy tends to a free rotor's and doesn't grow without limit.", "known_errors": ["In a check against measurements, rev-vdW-DF2 met our marks for enthalpies and temperatures, but missed our mark for changes between like compounds. They're mostly halides, carbonyls, cyclopentadienyls and β-diketonates, with no amide or alkoxide. Some vibrations, single points and gases' shapes were redone after its first scores.", "On 69 measured crystals the enthalpy's mean error was 13% in rev-vdW-DF2, 13% in r²SCAN-D4, 19% in r²SCAN+rVV10 and 11% in PBE0-D4, with biases of +8%, +3%, +17% and +3%. Part of that is the measurements', as two of one compound differ by 13% on average, in the 39 that have several. In rev-vdW-DF2 the change between 92 like pairs was off by 14 kJ/mol (81% of its mean size), with the right sign in 40 of the 53 changes of 10 kJ/mol or more.", "On 29, the kelvins at which a measured pressure is reached were off by 8%, 12%, 8% and 12%, in that order of methods, and the pressures by a mean 1.0, 1.6, 1.0 and 1.7 powers of ten. For the 16 metal-organics, hypothetical packings included, log10 of the calculated pressure over the measured one averaged +1.2, +1.9, +0.1 and +2.4, and 9 M(acac)3's entropies of sublimation were 12 to 20% too high, which r²SCAN+rVV10's high enthalpies offset.", "Hypothetical packings were off by 24% in 25 enthalpies and 15% in 6 temperatures, in rev-vdW-DF2. The worst temperature, ZrBr4's, was off by -44%.", "A second DFT program, our DFT code, repeated 44 early crystals' static energies on the same structures. It differed by a mean 1.5% in r²SCAN+rVV10, but was always lower in rev-vdW-DF2: by 4 to 7% for compounds with carbon, and by up to 18% for halides.", "In small crystals, 680 eV (six tested) or finer grids (five) moved the static energies by 0.6% at most. Another 3 Å on the least vacuum and the mesh's least repeat (eleven) moved them by up to 0.3%, or 2% in SbI3. A larger cell for the vibrations moved six crystals' entropies by up to 1.6%, and their lowest optical modes by up to 7%, but in 39 whose first cell had forces of over 0.04 eV/Å it moved the entropy by up to 6%, and in 17 of those a low mode by 10 to 58%. ", "For a random 30 early molecules of over 35 atoms, a longer search of the gas's shapes, from another seed, gained at most 0.6 kJ/mol (0.3% of the static energy). "], "spin": {"net_unpaired_electrons": "0", "about": "No other spin of the crystal's own molecule was calculated."}, "sublimation": [{"change": "Ba(C5Me5)2(thf)2, crystal → Ba(C5Me5)2(thf)2, gas", "static_energy_kJ_per_mol": {"rev-vdW-DF2": 188.5, "r²SCAN-D4": 170.3, "r²SCAN+rVV10": 197.0, "PBE0-D4": 159.6, "range": "37.4 kJ/mol, 21% of their mean size"}, "enthalpy_at_298_K_kJ_per_mol": {"rev-vdW-DF2": 183.8, "r²SCAN-D4": 165.6, "r²SCAN+rVV10": 192.3, "PBE0-D4": 154.9, "range": "37.4 kJ/mol, 21% of their mean size"}, "entropy_at_298_K_and_1_bar_J_per_mol_K": 293, "zero_point_change_kJ_per_mol": -5.9}], "vapour_pressure_over_the_crystal": {"°C": [25, 200, 250, 300], "log10_Pa": {"r²SCAN-D4": [-8.7, 1.9, 3.6, 5.0], "r²SCAN+rVV10": [-13.4, -1.0, 1.0, 2.6], "PBE0-D4": [-6.9, 3.1, 4.7, 6.0]}, "K_at_which_it_is_133_Pa_(1_Torr)": {"rev-vdW-DF2": 532, "r²SCAN-D4": 479, "r²SCAN+rVV10": 557, "PBE0-D4": 447, "range": "110 K, 22% of their mean size"}}, "parts_of_the_first_static_energy_kJ_per_mol": {"parting_the_rigid_molecules_in_rev-vdW-DF2": 202.1, "their_relaxing_in_the_gas_in_rev-vdW-DF2": -13.7, "the_D4_term_of_r²SCAN-D4": 97.0, "the_D4_term_of_PBE0-D4": 158.0}, "in_rev-vdW-DF2": {"mean_bonds_Å": {"measured": {"Ba–O": 2.769, "Ba–C": 3.006}, "relaxed_crystal": {"Ba–O": 2.777, "Ba–C": 3.01}, "gas": {"Ba–O": 2.804, "Ba–C": 2.977}}, "crystal": {"density_g_per_cm3": 1.354, "short_contacts_between_molecules_Å": {"C···H": 2.51, "C···C": 3.29, "H···H": 2.21}, "lowest_optical_modes_at_Γ_cm-1": "11i 10i 9 17 20 22 24 27 27 29 30 31", "space_group": "C2/c", "hall_symbol": "-C 2yc", "cell_Å_and_degrees": [21.949, 20.418, 15.645, 90.0, 129.447, 90.0], "fractional_sites": "Ba 0.7275 0.6370 0.7568; O 0.8581 0.7138 0.8425; O 0.7872 0.5660 0.6715; C 0.7230 0.4560 0.8151; C 0.6133 0.5424 0.8409; C 0.8951 0.5239 0.9653; C 0.7143 0.6585 0.0029; C 0.8882 0.6500 0.0762; C 0.1287 0.3186 0.6759; C 0.1720 0.2725 0.5263; C 0.0333 0.2061 0.6808; C 0.1024 0.1261 0.4392; C 0.0218 0.0839 0.5385; C 0.9320 0.6942 0.8687; C 0.8612 0.7848 0.8455; C 0.8174 0.5004 0.6820; C 0.8058 0.6023 0.6106; C 0.9424 0.7415 0.8028; C 0.8960 0.8033 0.7895; C 0.8983 0.5124 0.7143; C 0.8865 0.5765 0.6523; C 0.7471 0.5176 0.8823; C 0.6968 0.5571 0.8893; C 0.8234 0.5473 0.9492; C 0.7421 0.6108 0.9611; C 0.8202 0.6049 0.9978; C 0.1141 0.2518 0.6258; C 0.1329 0.2308 0.5579; C 0.0692 0.2013 0.6256; C 0.1001 0.1673 0.5166; C 0.0608 0.1490 0.5587; H 0.6753 0.4306 0.8070; H 0.7727 0.4214 0.8539; H 0.7008 0.4640 0.7292; H 0.6092 0.5272 0.9051; H 0.5871 0.5026 0.7792; H 0.0743 0.0853 0.7994; H 0.9493 0.5300 0.0519; H 0.9058 0.5504 0.9141; H 0.8907 0.4715 0.9446; H 0.7138 0.6361 0.0671; H 0.1535 0.1757 0.9369; H 0.7526 0.7020 0.0410; H 0.9208 0.6374 0.1645; H 0.8687 0.7013 0.0665; H 0.9318 0.6495 0.0626; H 0.0796 0.3533 0.6189; H 0.1823 0.3417 0.6974; H 0.1354 0.3172 0.7520; H 0.2229 0.3001 0.5972; H 0.1311 0.3097 0.4634; H 0.1936 0.2433 0.4910; H 0.9905 0.2468 0.6470; H 0.0772 0.2151 0.7708; H 0.0014 0.1610 0.6696; H 0.0431 0.1192 0.3578; H 0.1395 0.1484 0.4224; H 0.6258 0.5763 0.4718; H 0.9886 0.0825 0.5694; H 0.5642 0.5425 0.5787; H 0.9800 0.0713 0.4495; H 0.9264 0.6423 0.8459; H 0.9802 0.7004 0.9585; H 0.9000 0.8009 0.9329; H 0.3008 0.3027 0.8029; H 0.7778 0.4753 0.6011; H 0.8186 0.4742 0.7444; H 0.8048 0.6547 0.6262; H 0.7598 0.5921 0.5215; H 0.9174 0.7211 0.7213; H 0.0051 0.7523 0.8480; H 0.9346 0.8464 0.8293; H 0.8490 0.8146 0.7015; H 0.9430 0.5194 0.8045; H 0.9167 0.4713 0.6899; H 0.8851 0.5669 0.5819; H 0.9341 0.6118 0.7075"}, "gas": {"Ba(C5Me5)2(thf)2": {"search": "The learned potential OrbMol-v2 relaxed 64 shaken starts, with any groups turned, and no other isomer tried. DFT relaxed the shape that it has in the crystal's start, and the potential's lowest. The first ended lower, by 0.6 kJ/mol.", "ligand_atoms_at_bonding_distance": "Ba has 10 C and 2 O", "dipole_D": 8.46, "symmetry_within_0.3_Å": {"symmetry_number": 2, "is_chiral": true}, "lowest_modes_cm-1": "15 17 21 29 35 40 45 48 53 54 56 59", "structure_Å": "Ba -0.078 -0.206 -0.304; O 2.004 0.374 1.484; O -1.234 1.621 1.481; C -2.012 2.272 -2.616; C -1.170 -0.380 -4.049; C 0.600 3.534 -1.199; C 1.986 -0.864 -3.496; C 3.051 1.538 -1.794; C 1.463 -3.689 0.534; C -0.153 -2.326 2.970; C -0.391 -3.713 -1.988; C -3.048 -1.494 1.831; C -3.195 -2.300 -1.188; C 2.392 1.710 1.879; C 3.019 -0.489 2.046; C -2.155 2.707 1.228; C -1.157 1.527 2.921; C 2.855 1.568 3.335; C 3.294 0.081 3.444; C -1.791 3.781 2.261; C -1.113 2.982 3.409; C -0.636 1.671 -2.555; C -0.260 0.453 -3.193; C 0.526 2.230 -1.945; C 1.132 0.253 -2.969; C 1.616 1.348 -2.197; C 0.091 -3.078 0.479; C -0.636 -2.489 1.556; C -0.744 -3.074 -0.676; C -1.916 -2.109 1.058; C -1.984 -2.473 -0.318; H -2.377 2.351 -3.655; H -2.031 3.290 -2.193; H -2.780 1.684 -2.072; H -1.317 0.070 -5.050; H -2.175 -0.491 -3.608; H -0.771 -1.393 -4.211; H 1.578 4.023 -1.339; H 0.454 3.438 -0.103; H -0.163 4.246 -1.554; H 2.666 -0.522 -4.299; H 1.380 -1.681 -3.915; H 2.636 -1.307 -2.717; H 3.725 1.549 -2.670; H 3.428 0.733 -1.130; H 3.199 2.489 -1.260; H 1.462 -4.730 0.162; H 1.854 -3.720 1.564; H 2.216 -3.152 -0.079; H 0.369 -1.366 3.163; H 0.553 -3.126 3.251; H -0.987 -2.375 3.688; H -0.490 -4.815 -1.948; H 0.651 -3.506 -2.289; H -1.041 -3.365 -2.805; H -3.958 -2.120 1.793; H -2.790 -1.363 2.893; H -3.348 -0.498 1.447; H -2.971 -2.494 -2.248; H -3.621 -1.280 -1.127; H -4.013 -2.988 -0.900; H 1.520 2.363 1.732; H 3.213 2.055 1.223; H 3.920 -0.444 1.405; H 2.621 -1.512 2.041; H -3.189 2.338 1.373; H -2.023 3.015 0.183; H -0.266 0.930 3.165; H -2.054 1.000 3.295; H 2.029 1.780 4.030; H 3.672 2.267 3.565; H 4.352 -0.024 3.719; H 2.695 -0.446 4.201; H -1.091 4.510 1.828; H -2.680 4.330 2.601; H -1.634 3.098 4.369; H -0.074 3.316 3.552"}}}, "run_times": ["r²SCAN single point on a molecule, to choose its spin, in VASP (77 atoms): 71 s on 32 vCPUs (AMD EPYC).", "rev-vdW-DF2 relaxation of a crystal and its cell in VASP (308 atoms): 2,696 s on 32 vCPUs (AMD EPYC).", "rev-vdW-DF2 force constants of a crystal by finite differences in VASP, 24 runs (308 atoms): 2,120 to 5,563 s each on 32 vCPUs (AMD EPYC, Intel Xeon).", "phonons and free energies from the force constants, in Phonopy (308 atoms): 26 s on 4 vCPUs (AMD EPYC).", "single points on a crystal, up to r²SCAN+rVV10, in VASP (308 atoms): 910 s on 32 vCPUs (AMD EPYC).", "single points on a crystal, up to PBE0, in VASP (308 atoms): 1,677 s on 32 vCPUs (AMD EPYC).", "rev-vdW-DF2 single point on a molecule in its crystal's shape, in VASP (77 atoms): 125 s on 32 vCPUs (AMD EPYC).", "a search of a molecule's shapes, with the learned potential OrbMol-v2 (77 atoms): 651 s on 8 vCPUs (Intel Xeon).", "rev-vdW-DF2 relaxation of a molecule in VASP, 2 runs (77 atoms): 1,596 to 2,070 s each on 32 vCPUs (AMD EPYC, Intel Xeon).", "rev-vdW-DF2 force constants of a molecule by finite differences in VASP, 20 runs (77 atoms): 1,115 to 2,549 s each on 32 vCPUs (AMD EPYC, Intel Xeon).", "single points on a molecule, up to r²SCAN+rVV10, in VASP (77 atoms): 469 s on 32 vCPUs (AMD EPYC).", "single points on a molecule, up to PBE0, in VASP (77 atoms): 402 s on 32 vCPUs (AMD EPYC)."]}